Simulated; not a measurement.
{"formula": "ZnGaAlSe4", "space_group": "I-4", "property": "second-order optical susceptibility", "method": {"name": "r²SCAN perturbation theory to third order, for the electrons at low frequency with the ions held", "program": "The DFT code, with our own scripts for the figures over directions", "known_error": "In our tests on 17 crystals with gaps over 1.5 eV in r²SCAN, a main entry was typically 15% from the one measured with infrared light and at worst 3 times it, in NaNO₂, and small entries were far rougher."}, "notes": ["The response has local fields but no excitons, and keeps r²SCAN's own gap, which is about 2.5 eV on its k-mesh, though a mesh can miss the band edges.", "d is half of χ⁽²⁾, in Voigt's notation with x, y and z along a, b and c. Symmetry, and Kleinman's at low frequency, gives the entries that aren't listed, and all change sign in the inverted crystal.", "A powder's d is Kurtz and Perry's root mean square over orientations, which ignores phase matching. The largest d is a size, without its sign.", "The remaining notes are on the crystal's structure and ground state.", "The gap in r²SCAN is typically 20 to 30% too narrow, by our tests."], "values": {"powder_d_pm_per_V": 20.5, "largest_d_with_pump_and_harmonic_polarised_alike_pm_per_V": 28.0, "light_polarised_for_that_d": "at θ = 55° from z and φ = −41° from x", "d_pm_per_V": {"d14": 24.1, "d31": -3.21}, "refractive_indices_for_light_polarised": {"across c": 2.469, "along c": 2.499}, "miller_ratio_pm_per_V": 0.151}, "structure": {"cell": {"a": 5.566, "c": 10.94}, "sites": [["Zn", "2a", 0, 0, 0], ["Ga", "2c", 0, 0.5, 0.25], ["Al", "2b", 0, 0, 0.5], ["Se", "8g", 0.2362, 0.2539, 0.6309]], "relaxed_in": "r²SCAN", "starting_structure": "a calculated one from the Open Quantum Materials Database"}, "ground_state": {"method": "r²SCAN", "program": "dft", "energy_above_hull_meV_per_atom": 1, "magnetic_order": "none"}, "notes_on_the_results": {"notes": ["Miller's ratio is the powder's d over the cube of the mean linear susceptibility. The run bounds its own numerical error at 0.01 pm/V in an entry of d."]}, "run_times": {"this_property": ["r²SCAN DFPT Raman tensors and χ⁽²⁾ with their ground state (7 atoms, 4×4×4 k-mesh, 6×6×6 k-mesh for the density and further k-points of its own for the field's response): 62 s on 16 vCPUs (Intel Xeon)."]}}